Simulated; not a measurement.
{"series": "Mo(CH3C(CH2)(CH3)N)((CH3)3CN)* → Mo((CH3)3CN)* + CH3C(CH2)(CH3)N*, on the clean faces of conductors", "what_changes": "the face", "about": "These values are gathered from the members' own records, and the series may have further members that aren't given here. A pair of members is compared in the methods that have both. The methods disagree on it if two put it in opposite orders, each by more than any stated margin, and it's otherwise too close to tell if one is within that margin. Signs are counted likewise. A percentage is null where the mean size is within the margin. Agreement between methods doesn't show that they're right.", "quantities": [{"quantity": "the reaction's energy, in eV", "methods_and_checks": ["Plane-wave PAW DFT. rev-vdW-DF2 made the structures and vibrations, from starts that learned potentials proposed, and r²SCAN+rVV10, optB88-vdW and RPBE are single points on those structures. optB88-vdW is close kin to rev-vdW-DF2, so their agreement shows little, and RPBE has no dispersion, so it binds large fragments too weakly. A star marks what is adsorbed. Each fragment is alone in its cell on a clean face, where a film that grows is crowded and rough. Energies are electronic, with no zero-point energy unless they say so. Against 9 binding energies of H, O and small molecules on Ru, Rh and Ir, derived from measurements, the mean absolute error was 0.33 eV (29% of the mean size) in rev-vdW-DF2, 0.49 (43%) in r²SCAN+rVV10, 0.33 (29%) in optB88-vdW and 0.29 (25%) in RPBE. In rev-vdW-DF2, all of them were too strong. RPBE's error is mostly that of NH₃ and two alkanes, which it binds too weakly or not at all. In rev-vdW-DF2, 7 differences between them of over 0.2 eV (0.61 on average) were 25% off, and 100% had the right sign. So rev-vdW-DF2 missed our pass mark (0.2 eV and 25%, with differences under 50% off and 85% right in sign). Trends between faces are barely tested. No measured case had a halogen, a precursor or a large ligand, or was on Mo or a compound. In all 26 whole reactions that were checked against tabulated enthalpies (of metal halides, carbonyls and RuO₄), all four methods put the way from the gaseous precursor to the film too far uphill, by a mean 1.6 to 1.9 eV a molecule (47% to 57% of the mean size). Their spread doesn't show this error, and how it's shared among the steps is unknown."], "members": [{"member": "Mo(110)", "note": "Mo(CH3C(CH2)(CH3)N)((CH3)3CN)* has a ligand that touches its Mo only by another atom than the usual N, which is 3.43 Å away. Mo((CH3)3CN)* has a ligand that touches its Mo only by another atom than the usual N, which is 3.47 Å away. Mo((CH3)3CN)* is 0.47 eV higher in rev-vdW-DF2 in the lowest pose found with no bond past the usual limit.", "rev-vdW-DF2": 0.12, "r²SCAN+rVV10": 0.14, "optB88-vdW": 0.07, "RPBE": -0.11}, {"member": "Mo(111)", "rev-vdW-DF2": 0.6, "r²SCAN+rVV10": 0.59, "optB88-vdW": 0.71, "RPBE": 0.78}, {"member": "Mo(321)", "rev-vdW-DF2": 0.29, "r²SCAN+rVV10": 0.3, "optB88-vdW": 0.3, "RPBE": 0.3}, {"member": "Mo₃Si(110)", "rev-vdW-DF2": 0.03, "r²SCAN+rVV10": 0.0, "optB88-vdW": 0.05, "RPBE": 0.24}, {"member": "Mo₅Si₃(110)", "rev-vdW-DF2": 0.46, "r²SCAN+rVV10": 0.51, "optB88-vdW": 0.46, "RPBE": 0.5}, {"member": "hexagonal MoSi₂(10-11)", "rev-vdW-DF2": 0.28, "r²SCAN+rVV10": 0.3, "optB88-vdW": 0.29, "RPBE": 0.39}, {"member": "tetragonal MoSi₂(110)", "rev-vdW-DF2": 0.66, "r²SCAN+rVV10": 0.58, "optB88-vdW": 0.76, "RPBE": 0.82}, {"member": "tetragonal MoSi₂(112)", "note": "CH3C(CH2)(CH3)N* moves an atom of the slab by 0.76 Å, so it doesn't simply lie on the face as that was cut.", "rev-vdW-DF2": -0.04, "r²SCAN+rVV10": -0.16, "optB88-vdW": -0.01, "RPBE": 0.12}, {"member": "β-Mo₂N(001)", "note": "Mo(CH3C(CH2)(CH3)N)((CH3)3CN)* had the program's warning on its electronic state: density in vacuum. Mo((CH3)3CN)* had the program's warning on its electronic state: density in vacuum.", "rev-vdW-DF2": 1.12, "r²SCAN+rVV10": 1.35, "optB88-vdW": 1.19, "RPBE": 1.27}], "agreement": {"margin": 0.05, "all methods but RPBE": {"on_each_member's_sign": {"agree": 7, "disagree": 0, "too_close_to_tell": 2}, "on_each_pair's_order": {"agree": 33, "disagree": 0, "too_close_to_tell": 3}}, "all methods": {"on_each_member's_sign": {"agree": 6, "disagree": 2, "too_close_to_tell": 1}, "on_each_pair's_order": {"agree": 32, "disagree": 2, "too_close_to_tell": 2}}, "r²SCAN+rVV10 against rev-vdW-DF2": {"on_each_member's_sign": {"agree": 7, "disagree": 0, "too_close_to_tell": 2}, "on_each_pair's_order": {"agree": 34, "disagree": 0, "too_close_to_tell": 2}, "mean_difference": 0.01, "mean_absolute_difference_as_percent_of_the_mean_size": 15.8, "mean_absolute_difference_in_changes_between_members_as_percent_of_their_mean_size": 25.0}, "optB88-vdW against rev-vdW-DF2": {"on_each_member's_sign": {"agree": 7, "disagree": 0, "too_close_to_tell": 2}, "on_each_pair's_order": {"agree": 33, "disagree": 0, "too_close_to_tell": 3}, "mean_difference": 0.0333, "mean_absolute_difference_as_percent_of_the_mean_size": 11.1, "mean_absolute_difference_in_changes_between_members_as_percent_of_their_mean_size": 14.1}, "RPBE against rev-vdW-DF2": {"on_each_member's_sign": {"agree": 6, "disagree": 1, "too_close_to_tell": 2}, "on_each_pair's_order": {"agree": 32, "disagree": 2, "too_close_to_tell": 2}, "mean_difference": 0.0878, "mean_absolute_difference_as_percent_of_the_mean_size": 34.7, "mean_absolute_difference_in_changes_between_members_as_percent_of_their_mean_size": 33.4}}}, {"quantity": "the barrier, as the rise from the reactants to the highest of them, the top and the products, in eV", "methods_and_checks": ["Plane-wave PAW DFT. rev-vdW-DF2 made the structures and vibrations, from starts that learned potentials proposed, and r²SCAN+rVV10, optB88-vdW and RPBE are single points on those structures. optB88-vdW is close kin to rev-vdW-DF2, so their agreement shows little, and RPBE has no dispersion, so it binds large fragments too weakly. A star marks what is adsorbed. Each fragment is alone in its cell on a clean face, where a film that grows is crowded and rough. Energies are electronic, with no zero-point energy unless they say so. Against 15 barriers of small molecules on Ru, Rh, Ir and NiAl, derived from measurements (three are those of functionals that match molecular beams, one of them RPBE), the mean absolute error was 0.41 eV (46% of the mean size) in rev-vdW-DF2, 0.50 (55%) in r²SCAN+rVV10, 0.35 (39%) in optB88-vdW and 0.16 (18%) in RPBE. On average rev-vdW-DF2 put the 7 from the gas 0.56 eV (77%) too low, the 5 splittings on the surface 0.29 eV (31%) too low and the 3 recombinations 0.28 eV (22%) too high. In rev-vdW-DF2, 29 differences between them of over 0.2 eV (0.87 on average) were 58% off, and 86% had the right sign. So rev-vdW-DF2 missed our pass mark (0.2 eV and 25%, with differences under 50% off and 85% right in sign). RPBE met it. Trends between faces are barely tested. No measured case had a halogen, a precursor or a large ligand, or was on Mo or a silicide. In all 26 whole reactions that were checked against tabulated enthalpies (of metal halides, carbonyls and RuO₄), all four methods put the way from the gaseous precursor to the film too far uphill, by a mean 1.6 to 1.9 eV a molecule (47% to 57% of the mean size). Their spread doesn't show this error, and how it's shared among the steps is unknown."], "members": [{"member": "Mo(110)", "note": "Mo(CH3C(CH2)(CH3)N)((CH3)3CN)* has a ligand that touches its Mo only by another atom than the usual N, which is 3.43 Å away. Mo((CH3)3CN)* has a ligand that touches its Mo only by another atom than the usual N, which is 3.47 Å away. Mo((CH3)3CN)* is 0.47 eV higher in rev-vdW-DF2 in the lowest pose found with no bond past the usual limit. On a rigid slab the saddle has no imaginary mode, so its lowest one is left out of the rates. ", "rev-vdW-DF2": 0.92, "r²SCAN+rVV10": 0.95, "optB88-vdW": 0.89, "RPBE": 0.81}, {"member": "Mo(111)", "rev-vdW-DF2": 1.22, "r²SCAN+rVV10": 1.28, "optB88-vdW": 1.26, "RPBE": 1.29}, {"member": "Mo(321)", "rev-vdW-DF2": 1.45, "r²SCAN+rVV10": 1.52, "optB88-vdW": 1.48, "RPBE": 1.63}, {"member": "Mo₃Si(110)", "rev-vdW-DF2": 0.96, "r²SCAN+rVV10": 1.02, "optB88-vdW": 0.92, "RPBE": 0.92}, {"member": "Mo₅Si₃(110)", "rev-vdW-DF2": 1.18, "r²SCAN+rVV10": 1.32, "optB88-vdW": 1.14, "RPBE": 1.24}, {"member": "hexagonal MoSi₂(10-11)", "note": "On a rigid slab the saddle has no imaginary mode, so its lowest one is left out of the rates.", "rev-vdW-DF2": 1.37, "r²SCAN+rVV10": 1.53, "optB88-vdW": 1.31, "RPBE": 1.58}, {"member": "tetragonal MoSi₂(110)", "rev-vdW-DF2": 1.45, "r²SCAN+rVV10": 1.51, "optB88-vdW": 1.55, "RPBE": 1.69}, {"member": "tetragonal MoSi₂(112)", "note": "On the lowest proposed path DFT found no saddle, and its products relaxed straight back to the reactants. The path may rise further, so the barrier is a lower bound for it. CH3C(CH2)(CH3)N* moves an atom of the slab by 0.76 Å, so it doesn't simply lie on the face as that was cut. ", "rev-vdW-DF2": 1.11, "r²SCAN+rVV10": 1.05, "optB88-vdW": 1.13, "RPBE": 1.42}, {"member": "β-Mo₂N(001)", "note": "Mo(CH3C(CH2)(CH3)N)((CH3)3CN)* had the program's warning on its electronic state: density in vacuum. Mo((CH3)3CN)* had the program's warning on its electronic state: density in vacuum.", "rev-vdW-DF2": 1.52, "r²SCAN+rVV10": 1.64, "optB88-vdW": 1.55, "RPBE": 1.7}], "agreement": {"margin": 0.05, "all methods but RPBE": {"on_each_member's_sign": {"agree": 9, "disagree": 0}, "on_each_pair's_order": {"agree": 27, "disagree": 0, "too_close_to_tell": 9}}, "all methods": {"on_each_member's_sign": {"agree": 9, "disagree": 0}, "on_each_pair's_order": {"agree": 26, "disagree": 2, "too_close_to_tell": 8}}, "r²SCAN+rVV10 against rev-vdW-DF2": {"on_each_member's_sign": {"agree": 9, "disagree": 0}, "on_each_pair's_order": {"agree": 30, "disagree": 0, "too_close_to_tell": 6}, "mean_difference": 0.0711, "mean_absolute_difference_as_percent_of_the_mean_size": 6.8, "mean_absolute_difference_in_changes_between_members_as_percent_of_their_mean_size": 28.3}, "optB88-vdW against rev-vdW-DF2": {"on_each_member's_sign": {"agree": 9, "disagree": 0}, "on_each_pair's_order": {"agree": 30, "disagree": 0, "too_close_to_tell": 6}, "mean_difference": 0.00556, "mean_absolute_difference_as_percent_of_the_mean_size": 3.5, "mean_absolute_difference_in_changes_between_members_as_percent_of_their_mean_size": 22.8}, "RPBE against rev-vdW-DF2": {"on_each_member's_sign": {"agree": 9, "disagree": 0}, "on_each_pair's_order": {"agree": 29, "disagree": 2, "too_close_to_tell": 5}, "mean_difference": 0.122, "mean_absolute_difference_as_percent_of_the_mean_size": 12.5, "mean_absolute_difference_in_changes_between_members_as_percent_of_their_mean_size": 61.8}}}]}